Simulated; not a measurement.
{"formula": "CuFeCr4S8", "space_group": "F-43m", "property": "surface energy and band edges", "of": {"face": "(3 3 1)", "terminations": ["Cr (out of 3 Cr), with half a plane of S at 0.63 Å, Cu at 1.39 Å, half a plane of S at 1.58 Å and 2 S at 1.69 Å beneath it as cut", "half a plane of S, with Cr at 0.46 Å, Fe at 0.72 Å, half a plane of S at 0.89 Å, 2 S at 1.03 Å, 2 Cr (out of 3 Cr) at 1.58 Å and 2 S at 2.12 Å beneath it as cut"]}, "method": {"name": "r²SCAN on a slab", "program": "dft", "known_error": "Magnets with a gap are untested, and on ten faces of other crystals ionisation energies were on average 0.8 eV too low in r²SCAN and 0.4 eV off in HSE06, and up to 1.7 and 1.1 too low."}, "notes": ["Those differ slightly, which adds to the error of any difference between the runs, and can by itself fail a check.", "The slab was started in the crystal's magnetic order, and no other was tried at the face.", "The band edges given are the crystal's own.", "The surface stress is rough: in our test on one face of a metal, it went from 0.8 to 1.9 N/m with the mesh and the thickness.", "The moments are sizes, for each element's outermost atoms, however deep those lie. Each is within a sphere whose radius is about 0.4 of its atom's shortest bond, so a change in that bond at the face changes the value by that alone.", "The cut isn't flat, but goes round some atoms.", "The cut breaks 10.3 Cr–S (2.43 Å), 2.8 Cu–S (2.28 Å) and 0.9 Fe–S (2.28 Å) bonds per nm², for the two new faces together.", "The slab's two sides differ, so its energy and stress are their means, and any pair of numbers is in the order of the terminations.", "The slab's atoms weren't shaken in DFT, so any distortion that orders the orbitals at the face may have been missed. In our tests with a U on six faces whose ions have a choice of orbitals, shaking lowered two surface energies, by 12 and 23%.", "The slab is bare and stoichiometric. A learned potential (PET-OMat) chose its cut and starting positions, from which r²SCAN relaxed it, with its middle held. A reconstruction may have been missed.", "The remaining notes are on the crystal's structure and ground state.", "r²SCAN's large moments can open a gap in a chalcogenide or pnictide of Fe, Co or Ni that is really a metal, as FeSe is, though a real gap may also be over twice as wide.", "r²SCAN can choose the wrong magnetic order, or give one to a crystal that really has none."], "caution": "Some of these results are doubtful; see the notes after them.", "values": {"mean_surface_energy_J_per_m2": 0.98, "ionisation_energy_eV": [4.61, 5.83], "electron_affinity_eV": [4.33, 5.55], "work_function_eV": [4.57, 5.79], "mean_tensile_surface_stress_averaged_over_directions_N_per_m": 0.0, "outer_atoms_move_out_from_slab_middle_A": [{"Cr": -0.31}, {"S": -0.07}], "moment_within_spheres_of_topmost_atoms_μB": [{"Cr": 2.99, "Fe": 3.52}, {"Cr": 2.59, "Fe": 3.52}], "their_moment_within_spheres_in_the_crystal_μB": [{"Cr": 2.7, "Fe": 3.47}, {"Cr": 2.7, "Fe": 3.47}]}, "structure": {"cell": {"a": 9.907}, "sites": [["Cu", "4a", 0, 0, 0], ["Fe", "4c", 0.25, 0.25, 0.25], ["Cr", "16e", 0.6272, 0.6272, 0.6272], ["S", "16e", 0.3826, 0.3826, 0.3826], ["S", "16e", 0.8669, 0.8669, 0.8669]], "relaxed_in": "r²SCAN", "starting_structure": "a measured one from the Crystallography Open Database", "slab": {"atoms": 112, "thickness_A": 18.2, "surface_cell": {"a": 7.01, "b": 15.66, "gamma": 77.1}}}, "ground_state": {"method": "r²SCAN", "program": "dft", "energy_above_hull_meV_per_atom": 0, "magnetic_order": "ferrimagnetic"}, "notes_on_the_results": {"notes": ["Relaxing moves Fe atoms by up to 1.5 Å, so the values are of a face that has rearranged, and may no longer end as it was cut.", "The slab has next to no gap. That may be because its faces have states of their own or charge passes between them, but also because its d or f electrons have filled other orbitals than in the crystal, so all its values are doubtful.", "A calculation of the band edges in HSE06 failed."]}, "run_times": {"this_property": ["The learned potential PET-OMat, first guess at the structure, which DFT may not use (14 atoms): 9 s on 4 vCPUs (AMD EPYC).", "The learned potential PET-OMat, screening and relaxations of candidate slabs, 6 runs: from 46 s (at most 96 atoms, 1 face) to 4.0 min (at most 96 atoms, 7 faces) on 16 vCPUs (Intel Xeon), summing to 12 min.", "r²SCAN single point, 20 runs (spin-polarised): from 31 s (42 atoms, 16 k-points, cell with vacuum) to 10 min (84 atoms, 64 k-points, cell with vacuum) on 16 vCPUs (AMD EPYC), summing to 67 min.", "r²SCAN single point, 6 runs (14 atoms, spin-polarised): from 42 s (96 k-points) to 91 s (120 k-points) on 4 vCPUs (AMD EPYC), summing to 6.6 min.", "r²SCAN single point, 4 runs (spin-polarised, cell with vacuum): from 7.8 min (84 atoms, 40 k-points) to 31 min (112 atoms, 32 k-points) on 32 vCPUs, summing to 58 min.", "r²SCAN relaxation in a fixed cell, 6 runs (spin-polarised, cell with vacuum): from 74 s (42 atoms, 12 k-points, 5 steps) to 9.2 min (56 atoms, 8 k-points, 14 steps) on 16 vCPUs (AMD EPYC), summing to 29 min.", "r²SCAN relaxation in a fixed cell (112 atoms, 18 k-points, spin-polarised, cell with vacuum, 5 steps): 9.3 min on 32 vCPUs (AMD EPYC).", "r²SCAN relaxation in a fixed cell (84 atoms, 18 k-points, spin-polarised, cell with vacuum, 7 steps): 2.9 h on 16 vCPUs (AMD EPYC).", "r²SCAN single point with band energies, 2 runs (spin-polarised, cell with vacuum): 7.5 min (84 atoms, 40 k-points, bands at 17 k-points) and 43 min (112 atoms, 32 k-points, bands at 15 k-points) on 32 vCPUs.", "r²SCAN single point with band energies, 2 runs (14 atoms, bands at 1 k-point, spin-polarised): 11 s (3×3×3 k-mesh) and 14 s (4×4×4 k-mesh) on 4 vCPUs (AMD EPYC).", "r²SCAN single point with band energies (70 atoms, 12 k-points, bands at 14 k-points, spin-polarised, cell with vacuum): 3.5 min on 16 vCPUs (AMD EPYC).", "HSE06 single point with band energies (14 atoms, 3×3×3 k-mesh, bands at 1 k-point, spin-polarised): 38 s on 16 vCPUs (AMD EPYC).", "HSE06 single point, unfinished (56 atoms, 6 k-points, spin-polarised, cell with vacuum): 5.0 h on 32 vCPUs (AMD EPYC).", "HSE06 single point (42 atoms, 6 k-points, spin-polarised, cell with vacuum): 61 min on 16 vCPUs (AMD EPYC).", "HSE06 single point, out of memory (70 atoms, 9 k-points, spin-polarised, cell with vacuum): 38 s on 32 vCPUs (AMD EPYC).", "Together these used 315 vCPU-hours.", "These runs were for 6 cuts of its faces together."]}}